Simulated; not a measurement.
{"formula": "ZrRu4Zn2Ge", "space_group": "P4/mmm", "property": "electric field gradients and quadrupole couplings", "method": {"name": "r²SCAN", "program": "dft", "known_error": "In our tests on 74 crystals, none a known magnet or with a U, 83 quadrupole couplings lay typically 10% from the measured ones, but small ones can be far off, and in four salts with nearly degenerate d orbitals Fe's Mössbauer splittings were mostly 1.6 to 3 times too large."}, "notes": ["The gradients are for atoms at rest. Vzz is the tensor's principal value of largest size. A coupling is the size of eQVzz/h, for the isotope's tabulated quadrupole moment Q (Stone, IAEA, INDC(NDS)-0833, 2021). A site's number counts its element's sites in the structure's order.", "The gradients are those of the magnetic state, whose order, uneven filling of the orbitals or slight distortion can give a site a gradient or an asymmetry that the structure's symmetry forbids. Where it makes a site's atoms differ, the largest is given. An NQR line leaves out the hyperfine field of that order, which would split it."], "caution": "Some of these results are doubtful; see the notes after them.", "structure": {"cell": {"a": 4.316, "c": 6.167}, "sites": [["Zr", "1a", 0, 0, 0], ["Ru", "4i", 0, 0.5, 0.2707], ["Zn", "1b", 0, 0, 0.5], ["Zn", "1c", 0.5, 0.5, 0], ["Ge", "1d", 0.5, 0.5, 0.5]], "relaxed_in": "r²SCAN", "starting_structure": "a calculated one from the Open Quantum Materials Database"}, "values": {"sites": {"Zr": {"Vzz_1e21_V_per_m2": 0.55, "asymmetry": 0.0, "isotope": "91Zr", "quadrupole_coupling_size_MHz": 2.34, "highest_NQR_line_MHz": 0.702}, "Ru": {"Vzz_1e21_V_per_m2": -1.83, "asymmetry": 0.28, "isotope": "101Ru", "quadrupole_coupling_size_MHz": 20.3, "highest_NQR_line_MHz": 6.01}, "Zn1": {"Vzz_1e21_V_per_m2": -0.99, "asymmetry": 0.0, "Vzz_axis": "along c", "isotope": "67Zn", "quadrupole_coupling_size_MHz": 2.93, "highest_NQR_line_MHz": 0.88}, "Zn2": {"Vzz_1e21_V_per_m2": 2.71, "asymmetry": 0.0, "Vzz_axis": "along c", "isotope": "67Zn", "quadrupole_coupling_size_MHz": 7.99, "highest_NQR_line_MHz": 2.4}, "Ge": {"Vzz_1e21_V_per_m2": 1.78, "asymmetry": 0.0, "isotope": "73Ge", "quadrupole_coupling_size_MHz": 8.45, "highest_NQR_line_MHz": 1.41}}}, "ground_state": {"method": "r²SCAN", "program": "dft", "energy_above_hull_meV_per_atom": 98, "magnetic_order": "ferromagnetic", "kind_of_order_is_decided_in_this_method": false}, "notes_on_the_results": {"notes": ["At Zr, Ru and Ge, a coarser mesh of k-points may change the gradient by up to a quarter, or by 0.04 × 10²¹ V/m² where it is small.", "The remaining notes are on the crystal's structure and ground state.", "The magnetic order is undecided, since the lowest states are too close to rank with confidence. DFT often gives a metal weak moments that the real one lacks, so this one's may not be real."]}, "run_times": {"this_property": ["r²SCAN single point with electric field gradients, 2 runs (8 atoms, spin-polarised): 32 s (1,694 k-points) and 73 s (3,528 k-points) on 16 vCPUs."]}}